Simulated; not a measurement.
{"formula": "Zn2In2S5", "space_group": "R3m", "property": "spontaneous polarisation and its reversal", "method": {"name": "r²SCAN+rVV10, by the Berry phase along a path from a relaxed non-polar structure, at 0 K", "program": "The DFT code, with our own scripts for that structure, the path, the branch and the barrier", "known_error": "The error of these figures isn't known, since our tests against measurement counted no such run."}, "notes": ["Of three far references that were found, DFT was given only the two that a learned potential, PET-OMat, chose after relaxing each itself. No value here is the potential's.", "References were sought only in the crystal's primitive cell. An antipolar order that needs a larger cell wasn't tried, and could lie far lower, even below the crystal.", "The search can miss a real ferroelectric, as in our tests it did NaNO₂, which reverses by turning its groups."], "caution": "Some of these results are doubtful; see the notes after them.", "structure": {"cell": {"a": 3.864, "c": 45.492}, "sites": [["Zn", "3a", 0, 0, 0], ["Zn", "3a", 0, 0, 0.1691], ["In", "3a", 0, 0, 0.407], ["In", "3a", 0, 0, 0.585], ["S", "3a", 0, 0, 0.0961], ["S", "3a", 0, 0, 0.2233], ["S", "3a", 0, 0, 0.3522], ["S", "3a", 0, 0, 0.4886], ["S", "3a", 0, 0, 0.951]], "relaxed_in": "r²SCAN+rVV10", "starting_structure": "a calculated one from the Materials Project"}, "values": {"spontaneous_polarisation_μC_per_cm2": null, "switching_barrier_upper_bound_meV_per_atom": null, "polar_well_depth_upper_bound_meV_per_atom": null, "ideal_switching_field_upper_bound_MV_per_cm": null}, "ground_state": {"method": "r²SCAN+rVV10", "program": "dft", "energy_above_hull_meV_per_atom": 86, "magnetic_order": "none"}, "notes_on_the_results": {"notes": ["Those differ slightly, which adds to the error of any difference between the runs, and can by itself fail a check.", "This run failed a check, so its figures are only in these notes, as calculated, and aren't given as values. The route that was found is so long and so high that it says little of the crystal's own polarisation.", "The polarisation came out as 28.1 μC/cm², along −c. The polarisation is the change from the reference, a non-polar structure halfway to the reversed crystal, on the one branch that the Berry phase follows over 11 points of a path from there to the crystal, which are interpolated and not relaxed. It is the charge that this route carries, and one that moves other atoms, or turns whole molecules, can give another size or the opposite sign.", "Relaxed with its symmetry held, the reference has space group C2/m, and came out 132 meV per atom above the crystal.", "With its own axes and origin, it has a = 5.895 Å, b = 4.743 Å, c = 13.691 Å and beta = 101.25°, with Zn at 4i (0.2836, 0, 0.7729), In at 2a (0, 0, 0), In at 2d (0, 0.5, 0.5), S at 2b (0, 0.5, 0), S at 4i (0.0865, 0, 0.1902) and S at 4i (0.1999, 0, 0.5997).", "From the reference to the crystal, the crystal's sites move along the polarisation by Zn1 +0.60, Zn2 −0.20, In1 +0.70, In2 +0.18, S1 −0.33, S2 −0.04, S3 +0.30, S4 −0.14 and S5 +0.20 Å, measured from the mean of the S atoms. The largest shift in any direction is 0.97 Å, of In.", "Barrier to reversal: at most 192 meV per atom, at 53% of the way from the crystal to the reference. The points between the two are interpolated and not relaxed, so the hump may be far smaller or absent on a better path, and another route could be easier. Without the hump, the barrier would be the reference's own height.", "Ideal switching field: at most 135 MV/cm, from the path's steepest slope of the energy against the polarisation, with the whole crystal turning over at once. Real crystals switch at far lower fields, by moving the walls between domains, if they don't break down first.", "The path has a gap at every point that was calculated, and the reference's is 1.12 eV.", "Another reference, in space group P-1, lies 194 meV per atom above the crystal. It gives no firm polarisation, since on the way to it the gap closes, or falls under 0.15 eV, in r²SCAN+rVV10 (whose gaps are usually too narrow). Followed across the little gap that is left, its path gives a polarisation of 90.0 μC/cm² along −c and a barrier of at most 305 meV per atom, which are too unsure to be given as values.", "The search found only far references, which take a large shear, or a shift of over 1.2 Å for some atom or 0.56 Å as a root mean square. A real crystal may well not switch by so long a route.", "The remaining notes are on the crystal's structure and ground state.", "In r²SCAN+rVV10, a gap as narrow as this crystal's is often half the real one, or less."]}, "run_times": {"this_property": ["The learned potential PET-OMat, screening of polarisation-switching paths (9 atoms, 3 paths): 19 s on 4 vCPUs (AMD EPYC).", "r²SCAN+rVV10 relaxation, 5 runs (9 atoms): from 5 s (100 k-points, 2 steps) to 23 s (112 k-points, 13 steps) on 16 vCPUs (AMD EPYC), summing to 67 s.", "r²SCAN+rVV10 single point (9 atoms, 200 k-points): 16 s on 4 vCPUs (AMD EPYC).", "r²SCAN+rVV10 single point with band energies, 3 runs (9 atoms): from 6 s (162 k-points, bands at 30 k-points) to 10 s (162 k-points, bands at 370 k-points) on 16 vCPUs (AMD EPYC), summing to 24 s.", "r²SCAN+rVV10 single point with band energies (9 atoms, 64 k-points, bands at 32 k-points): 15 s on 4 vCPUs (Intel Xeon).", "r²SCAN+rVV10 single point with Berry-phase polarisation, 17 runs (9 atoms, 7×7×7 k-mesh): 8 to 18 s each on 16 vCPUs (AMD EPYC), summing to 3.5 min.", "r²SCAN+rVV10 single point with Berry-phase polarisation (9 atoms, 7×7×7 k-mesh): 19 s on 4 vCPUs (AMD EPYC).", "r²SCAN+rVV10 single point with Berry-phase polarisation, 3 runs (9 atoms, 7×7×7 k-mesh): 49 to 51 s each on 16 vCPUs (AMD EPYC), summing to 2.5 min.", "Together these used 2.1 vCPU-hours."]}}